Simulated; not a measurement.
{"title": "Later ligand exchange, on amorphous Ta₂O₅ with 4.7 OH per nm²: first Hf(NEtMe)₄ binds at O–H and loses NEtMe as HNEtMe; and in this step the grafted group loses NEtMe as HNEtMe to another O–H", "sort": "later ligand exchange", "process": "Steps of this sort occur in a precursor's half-cycle of atomic layer deposition. These molecules and this surface are one of many combinations that were calculated for comparison, and need not be a working process.", "equation": "O–H* + O–Hf(NEtMe)₃* → (O)₂Hf(NEtMe)₂* + HNEtMe", "notation": "A star marks what is bound to the surface. The atoms before a grafted atom count the surface's hydrogens that its ligands have taken, and it may be bonded to more. NEtMe is ethylmethylamido.", "surface": "amorphous Ta₂O₅ with 4.7 OH per nm², carrying the product of O–H* + Hf(NEtMe)₄ → O–Hf(NEtMe)₃* + HNEtMe. Its Hf atom is bonded to one O and one OH of the face's own", "molecules": ["Hf(NEtMe)₄, tetrakis(ethylmethylamido)hafnium (TEMAH)", "HNEtMe, ethylmethylamine"], "series": [{"series": "on several surfaces: first Hf(NEtMe)₄ binds at X–H and loses NEtMe as HNEtMe; and in this step the grafted group loses NEtMe as HNEtMe to another X–H", "what_changes": "the surface", "here": "amorphous Ta₂O₅ with 4.7 OH per nm²"}, {"series": "on amorphous Ta₂O₅ with 4.7 OH per nm²: first M(NEtMe)₄ binds at O–H and loses NEtMe as HNEtMe; and in this step the grafted group loses NEtMe as HNEtMe to another O–H", "what_changes": "the central atom M", "here": "Hf"}, {"series": "on amorphous Ta₂O₅ with 4.7 OH per nm²: first HfL₄ binds at O–H and loses L as HL; and in this step the grafted group loses L as HL to another O–H", "what_changes": "the ligand L", "here": "NEtMe"}, {"series": "on amorphous Ta₂O₅ with 4.7 OH per nm²: Hf(NEtMe)₄ loses one NEtMe after another, the first as it arrives from the gas", "what_changes": "the number of ligands already lost", "here": 1}], "method": {"slab": "The slab was cut from a glass that the learned potential PET-MAD-S 1.6 quenched from the melt, and that r²SCAN+rVV10 relaxed to zero stress. Its lower part is held, and carries three split water molecules. That potential placed the water, and annealed the slab, and r²SCAN+rVV10 then chose among several forms. This is one patch of 1.3 nm² of one glass, whose sites differ from each other and from other patches'. For this record DFT relaxed all but the 49 held atoms of the slab's 138 (HfTa₂₄C₉H₃₅N₃O₆₆), in a periodic cell of 11.13 by 11.42 Å at 92° (1.27 nm²) that is 30 Å high.", "dft": "Plane-wave PAW DFT in our DFT code, with a cutoff of 540 eV (around which the plane waves fade out), the Γ point alone, Gaussian smearing of 0.01 eV and a dipole correction. Each gas is one molecule in a box, at the same cutoff. Structures were converged on r²SCAN+rVV10's own forces, to 0.03 eV/Å unless a doubt says otherwise, by our optimiser, in which a learned potential only chooses the next point. Each energy is then a single point with a search for lower electronic states, magnetic ones included. The values in HSE06-D3(BJ), rev-vdW-DF2, RPBE and ωB97M-V are such single points on r²SCAN+rVV10's structures, and not those methods' own minima or saddles. RPBE has no dispersion term, so can put a state that dispersion binds, as it does a large adsorbed molecule, far too high.", "search": "Paths were searched with the potential PET-MAD (PET-MAD-S 1.6, learned from r²SCAN without spin), with D3(BJ) added. From 27 choices of reacting atoms it relaxed 332 poses with the bonds half made, tried to climb from 39 of them to saddles, and drove the bonds from 20 other starts, and found 47 paths, repeats included. The choices were of these sorts: at an OH bonded to one Hf and one Ta, with that group's own hydrogen; at an OH bonded to one Ta, with that group's own hydrogen; at an OH bonded to two Ta, with that group's own hydrogen; at an OH bonded to one Hf and one Ta, with the proton of a neighbour, an OH bonded to one Ta; at an OH bonded to two Ta, with the proton of a neighbour, an OH bonded to one Ta; at an OH bonded to one Ta, with the proton of a neighbour, an OH bonded to two Ta. A second learned potential made 192 further searches for saddles. The path that is given began as the second potential's proposal. 3 of the lowest paths were then tried in DFT. The record gives one that runs downhill from the gas if there is one, and otherwise the lowest, preferring those without side reactions. Each saddle has a negative curvature in DFT, and was followed down on both sides. A lower path, or another reaction altogether, may exist.", "zero_point_terms": "They are harmonic, from the vibrations of 17 atoms at and around the reacting bonds, with all the others held. Each is for r²SCAN+rVV10's own states, and needn't suit a method whose value is between others. None is given for a value whose free molecule isn't wholly among those atoms."}, "known_errors": ["This sort of step missed our check against measurements. Against 4 measured apparent activation energies, of silanes with silica's OH and of water with Al–CH₃, with zero-point terms added, r²SCAN+rVV10 was off by 0.27 eV on average (31% of their mean size), and too low in 2. On the same structures the error was 0.26 eV (30%) in HSE06-D3(BJ), 0.28 eV (33%) in rev-vdW-DF2, 0.48 eV (56%) in RPBE. Of 5 differences over 0.3 eV between those cases, r²SCAN+rVV10 had the right sign in 3, and was off by 0.45 eV (55%) on average. One reference was measured in supercritical CO₂, and one is our slope through two measured rates. No barrier of a metal precursor, or on a nitride, was checked. As a rough test of energies, one molecule's ligand exchanges in r²SCAN+rVV10 released this share of a whole cycle's measured heat, which includes the film's condensation: 72% for Al₂O₃.", "In 97 random steps of this kind, searched with one potential, a second search with twice the tries found a path more than 0.1 eV lower, or one with no barrier, in 16, where barriers averaged 0.9 eV. Three slower ones hadn't ended, and neither search can find a mechanism that wasn't among its routes.", "On our structures, mostly of non-metals, VASP's single points repeated 133 of r²SCAN+rVV10's barriers to 0.008 eV on average (1% of their mean size), and 159 reaction energies to 0.012 eV (1%). A finer k-mesh moved such values by under 0.01 eV on average (under 1%), and by 0.17 eV at most.", "Energies are electronic ones, extrapolated to no smearing, with no zero-point, thermal or entropy terms and no spin–orbit coupling. They hold for this slab and coverage, and the slab's size wasn't varied for this case."], "doubts": ["Some of these results are doubtful; see the notes after them."], "reacting_bonds": {"site_and_mechanism": "at an OH bonded to one Ta, with that group's own hydrogen", "bonds_to_form": ["H95–N129", "Hf102–O94"], "bonds_to_break": ["O94–H95"], "bonds_free_to_break_or_stay": ["Hf102–N129"]}, "outcome": "Two saddles were found on the path. The path's largest rise is from the path's end to the products apart.", "values": [{"quantity": "barrier", "definition": "The energy of saddle 2 less that of intermediate 1. It's the path's largest rise from a minimum to a later saddle. In RPBE and ωB97M-V, another of the path's saddles or minima gives a larger value, which is the one given.", "eV": {"r²SCAN+rVV10": 0.08, "HSE06-D3(BJ)": 0.08, "rev-vdW-DF2": 0.08, "RPBE": 0.08, "ωB97M-V": 0.09}, "agreement": "The slab's 4 methods with dispersion span 0.01 eV.", "zero_point_term_to_add_eV": {"r²SCAN+rVV10": 0.02}}, {"quantity": "reverse barrier", "definition": "The energy of saddle 1 less that of the path's end. It's the largest such rise on the way back from the path's end.", "eV": {"r²SCAN+rVV10": 1.22, "HSE06-D3(BJ)": 1.29, "rev-vdW-DF2": 1.15, "RPBE": 1.19, "ωB97M-V": 1.43}, "agreement": "The slab's 4 methods with dispersion span 0.28 eV, or 23% of r²SCAN+rVV10's value.", "zero_point_term_to_add_eV": {"r²SCAN+rVV10": -0.18}}, {"quantity": "largest rise", "definition": "Each method's own largest rise from one state to a later one, between the reactants and the products, among the states that it calculated. In r²SCAN+rVV10 it's from the path's end to the products apart.", "eV": {"r²SCAN+rVV10": 0.96, "HSE06-D3(BJ)": 0.92, "rev-vdW-DF2": 0.83, "RPBE": 0.08, "ωB97M-V": 1.07}, "agreement": "The slab's 4 methods with dispersion span 0.24 eV, or 25% of r²SCAN+rVV10's value."}, {"quantity": "reaction energy", "definition": "The energy of the products apart less that of the surface before the step. It's negative where the step releases energy. The surface after was relaxed from this path's end, and may not be in its lowest form.", "eV": {"r²SCAN+rVV10": -0.22, "HSE06-D3(BJ)": -0.3, "rev-vdW-DF2": -0.28, "RPBE": -1.5, "ωB97M-V": -0.26}, "agreement": "The slab's 4 methods with dispersion agree on the sign, and span 0.08 eV, or 36% of r²SCAN+rVV10's value. RPBE, without dispersion, has the same sign as r²SCAN+rVV10."}, {"quantity": "reaction energy before anything leaves", "definition": "The energy of the path's end less that of the surface before the step.", "eV": {"r²SCAN+rVV10": -1.18, "HSE06-D3(BJ)": -1.22, "rev-vdW-DF2": -1.11, "RPBE": -1.12, "ωB97M-V": -1.33}, "agreement": "The slab's 4 methods with dispersion agree on the sign, and span 0.22 eV, or 19% of r²SCAN+rVV10's value. RPBE, without dispersion, has the same sign as r²SCAN+rVV10.", "zero_point_term_to_add_eV": {"r²SCAN+rVV10": 0.1}}, {"quantity": "desorption energy of what leaves", "definition": "The energy of the products apart less that of the path's end. It includes the surface's relaxation afterwards, and no barrier to it was searched for.", "eV": {"r²SCAN+rVV10": 0.96, "HSE06-D3(BJ)": 0.92, "rev-vdW-DF2": 0.83, "RPBE": -0.38, "ωB97M-V": 1.07}, "agreement": "The slab's 4 methods with dispersion agree on the sign, and span 0.24 eV, or 25% of r²SCAN+rVV10's value. RPBE, without dispersion, has the opposite sign to r²SCAN+rVV10."}], "rate_constants": {"about": "log₁₀ of rates in s⁻¹ over one saddle at one site, by harmonic transition-state theory. Each takes its method's energies, and r²SCAN+rVV10's quantum vibrations of the atoms that the zero-point terms cover, with those under 50 cm⁻¹ raised to that. The spread is that of the methods with dispersion. It isn't the whole error, since tunnelling, other paths, anharmonic motion and the other atoms' entropy are left out. None is given where a barrier is too low for the theory, or from a molecule that the method binds by under 3kT. They haven't been checked against measurements, and aren't rates of growth or etching.", "tables": [{"of": "Backwards from the path's end over saddle 1. The molecule can desorb instead, so this doesn't rank gases by how readily they react.", "rates": [{"celsius": 100, "log10_per_second": {"r²SCAN+rVV10": -1.4, "HSE06-D3(BJ)": -2.3, "rev-vdW-DF2": -0.5, "RPBE": null, "ωB97M-V": -4.2}, "spread_in_decades": 3.7}, {"celsius": 200, "log10_per_second": {"r²SCAN+rVV10": 1.6, "HSE06-D3(BJ)": 0.9, "rev-vdW-DF2": 2.3, "RPBE": null, "ωB97M-V": -0.6}, "spread_in_decades": 2.9}, {"celsius": 300, "log10_per_second": {"r²SCAN+rVV10": 3.6, "HSE06-D3(BJ)": 3.0, "rev-vdW-DF2": 4.2, "RPBE": null, "ωB97M-V": 1.8}, "spread_in_decades": 2.4}, {"celsius": 400, "log10_per_second": {"r²SCAN+rVV10": 5.0, "HSE06-D3(BJ)": 4.5, "rev-vdW-DF2": 5.5, "RPBE": null, "ωB97M-V": 3.4}, "spread_in_decades": 2.1}]}]}, "notes": ["A separate search over sites and conformers found no product of this equation alone that lies more than 0.05 eV below this path's."], "states": {"about": "All of these are r²SCAN+rVV10's, unless a key names another method. An atom's number is its place in the cell, and a bonded neighbour is any atom within about 1.3 times the sum of the covalent radii, which at a saddle can be a mere contact. Energies count from the surface before the step, with any arriving gas far away. An imaginary wavenumber is from DFT's curvature along a direction that the optimiser's model gave, so its size is a lower limit. Stiff vibrations are the harmonic ones above 1300 cm⁻¹, of the atoms around the reacting bonds alone. A slab's gap and edges are those of the whole thin slab at its k-points, surface states and underside included, so they aren't the material's own. Where a molecule has no bound empty level, its LUMO is a state of its box. The dipole is the whole cell's, and is positive where its positive end is on top.", "in_order": [{"state": "the surface before the step", "is": "a minimum", "energy_eV": 0.0, "lengths_Å": {"H95–N129": 1.66, "Hf102–O94": 3.5, "O94–H95": 1.01, "Hf102–N129": 2.08}, "bonded_neighbours_Å": {"O94": "H95 1.01, Ta77 1.88", "H95": "O94 1.01", "Hf102": "N105 2.03, N117 2.05, N129 2.08, O100 2.13, O84 2.32", "N129": "C130 1.46, C128 1.46, Hf102 2.08"}, "bader_charges_e": {"O94": -1.22, "H95": 0.6, "Hf102": 2.51, "N129": -1.26}, "gap_eV": {"r²SCAN+rVV10": 1.98, "HSE06-D3(BJ)": 2.88}, "band_edges_from_the_vacuum_eV": {"r²SCAN+rVV10": {"highest_filled": -4.69, "lowest_empty": -2.71}, "HSE06-D3(BJ)": {"highest_filled": -5.29, "lowest_empty": -2.41}}, "dipole_e_Å": 0.48}, {"state": "the path's start", "is": "a minimum", "energy_eV": 0.0, "lengths_Å": {"H95–N129": 1.66, "Hf102–O94": 3.5, "O94–H95": 1.01, "Hf102–N129": 2.08}}, {"state": "saddle 1", "is": "a saddle", "energy_eV": 0.04, "lengths_Å": {"H95–N129": 1.32, "Hf102–O94": 3.46, "O94–H95": 1.17, "Hf102–N129": 2.15}, "angles_deg": {"O94–H95–N129": 177, "Hf102–N129–H95": 96, "H95–O94–Hf102": 37, "N129–Hf102–O94": 46}, "imaginary_wavenumber_per_cm": 511, "bonded_neighbours_Å": {"O94": "H95 1.17, Ta77 1.84", "H95": "O94 1.17, N129 1.32", "Hf102": "N105 2.03, N117 2.05, N129 2.15, O100 2.11, O84 2.24", "N129": "H95 1.32, C130 1.47, C128 1.47, Hf102 2.15"}, "bader_charges_e": {"O94": -1.18, "H95": 0.57, "Hf102": 2.53, "N129": -1.24}, "gap_eV": {"r²SCAN+rVV10": 2.24, "HSE06-D3(BJ)": 3.15}, "dipole_e_Å": 0.65}, {"state": "intermediate 1", "is": "a minimum", "energy_eV": -0.04, "lengths_Å": {"H95–N129": 1.08, "Hf102–O94": 3.6, "O94–H95": 1.5, "Hf102–N129": 2.23}, "bonded_neighbours_Å": {"O94": "Ta77 1.79", "H95": "N129 1.08", "Hf102": "N105 2.02, N117 2.06, N129 2.23, O100 2.08, O84 2.19", "N129": "H95 1.08, C130 1.47, C128 1.49, Hf102 2.23"}, "bader_charges_e": {"O94": -1.14, "H95": 0.51, "Hf102": 2.55, "N129": -1.21}, "gap_eV": {"r²SCAN+rVV10": 2.55, "HSE06-D3(BJ)": 3.49}, "dipole_e_Å": 0.88}, {"state": "saddle 2", "is": "a saddle", "energy_eV": 0.04, "lengths_Å": {"H95–N129": 1.06, "Hf102–O94": 2.95, "O94–H95": 1.59, "Hf102–N129": 2.28}, "angles_deg": {"O94–H95–N129": 157, "Hf102–N129–H95": 88, "H95–O94–Hf102": 57, "N129–Hf102–O94": 58}, "imaginary_wavenumber_per_cm": 49, "bonded_neighbours_Å": {"O94": "Ta77 1.80", "H95": "N129 1.06", "Hf102": "N105 2.02, N117 2.08, N129 2.28, O100 2.12, O84 2.15", "N129": "H95 1.06, C130 1.47, C128 1.48, Hf102 2.28"}, "bader_charges_e": {"O94": -1.17, "H95": 0.5, "Hf102": 2.54, "N129": -1.21}, "gap_eV": {"r²SCAN+rVV10": 2.37, "HSE06-D3(BJ)": 3.31}, "dipole_e_Å": 0.94}, {"state": "the path's end", "is": "a minimum", "energy_eV": -1.18, "lengths_Å": {"H95–N129": 1.02, "Hf102–O94": 2.05, "O94–H95": 2.99, "Hf102–N129": 2.5}, "bonded_neighbours_Å": {"O94": "Ta77 1.88, Hf102 2.05", "H95": "N129 1.02", "Hf102": "N117 2.05, N105 2.06, N129 2.50, O94 2.05, O100 2.16, O84 2.28", "N129": "H95 1.02, C130 1.47, C128 1.48, Hf102 2.50"}, "bader_charges_e": {"O94": -1.22, "H95": 0.38, "Hf102": 2.58, "N129": -1.11}, "gap_eV": {"r²SCAN+rVV10": 1.95, "HSE06-D3(BJ)": 2.84}, "dipole_e_Å": 0.47}, {"state": "the surface after the step", "is": "a minimum", "lengths_Å": {"Hf102–O94": 2.05}, "stiff_vibrations_per_cm": [3824], "bonded_neighbours_Å": {"O94": "Ta77 1.87, Hf102 2.05", "Hf102": "N105 2.01, N117 2.02, O94 2.05, O84 2.13, O100 2.14, C118 2.76"}, "bader_charges_e": {"O94": -1.21, "Hf102": 2.54}, "gap_eV": {"r²SCAN+rVV10": 2.41, "HSE06-D3(BJ)": 3.34}, "band_edges_from_the_vacuum_eV": {"r²SCAN+rVV10": {"highest_filled": -5.06, "lowest_empty": -2.65}, "HSE06-D3(BJ)": {"highest_filled": -5.69, "lowest_empty": -2.35}}, "dipole_e_Å": 0.52}, {"state": "the leaving gas", "is": "a molecule of C₃H₉N", "lengths_Å": {"H95–N129": 1.01}, "bonded_neighbours_Å": {"H95": "N129 1.01", "N129": "H95 1.01, C130 1.45, C128 1.45"}, "bader_charges_e": {"H95": 0.33, "N129": -1.03}, "homo_lumo_gap_eV": {"r²SCAN+rVV10": 5.15, "HSE06-D3(BJ)": 5.6}}]}, "structures": {"about": "Positions in Å of the reacting groups and the atoms that hold them, with the vacuum along +z. The slab is periodic in its plane, so two bonded atoms may be printed a cell apart. The minima and saddles are r²SCAN+rVV10's.", "the path's start": "Ta77 6.37 0.13 16.14; O84 5.60 -1.77 16.43; O94 6.35 0.30 18.01; H95 5.85 -0.35 18.62; O100 3.92 -3.68 16.81; Hf102 5.20 -2.99 18.36; N105 7.08 -3.58 18.83; N117 4.21 -4.32 19.58; C127 2.76 -0.90 18.37; C128 3.65 -0.54 19.55; N129 4.89 -1.32 19.56; C130 5.63 -1.10 20.80; H131 1.86 -0.29 18.37; H132 2.45 -1.95 18.41; H133 3.27 -0.73 17.42; H134 3.11 -0.70 20.49; H135 3.90 0.54 19.51; H136 5.05 -1.44 21.67; H137 5.86 -0.04 20.94; H138 6.57 -1.65 20.78", "saddle 1": "Ta77 6.37 0.13 16.19; O84 5.57 -1.80 16.44; O94 6.33 0.27 18.02; H95 5.72 -0.45 18.71; O100 3.91 -3.72 16.79; Hf102 5.19 -2.99 18.31; N105 7.06 -3.61 18.81; N117 4.16 -4.23 19.58; C127 2.81 -0.82 18.33; C128 3.69 -0.47 19.51; N129 4.96 -1.21 19.48; C130 5.67 -1.10 20.76; H131 1.89 -0.22 18.35; H132 2.51 -1.87 18.35; H133 3.31 -0.62 17.38; H134 3.17 -0.68 20.45; H135 3.92 0.61 19.51; H136 5.11 -1.60 21.56; H137 5.79 -0.05 21.04; H138 6.65 -1.56 20.68", "saddle 2": "Ta77 6.40 0.15 16.24; O84 5.60 -1.81 16.36; O94 6.29 0.10 18.04; H95 5.20 -0.26 19.13; O100 3.92 -3.56 16.85; Hf102 5.13 -2.61 18.30; N105 6.96 -3.22 18.88; N117 4.17 -3.98 19.53; C127 2.62 -0.48 18.11; C128 3.18 -0.24 19.50; N129 4.51 -0.88 19.65; C130 4.96 -0.93 21.05; H131 1.67 0.04 17.98; H132 2.43 -1.54 17.92; H133 3.31 -0.10 17.35; H134 2.51 -0.66 20.26; H135 3.28 0.83 19.71; H136 4.39 -1.68 21.60; H137 4.83 0.04 21.53; H138 6.01 -1.20 21.08", "the path's end": "Ta77 6.48 0.24 16.14; O84 5.79 -1.68 16.10; O94 6.20 -0.09 17.97; H95 3.43 -0.21 16.83; O100 4.11 -3.24 17.08; Hf102 5.24 -1.88 18.30; N105 6.78 -3.14 18.83; N117 4.46 -1.87 20.19; C127 0.78 -0.35 17.17; C128 1.92 -1.17 17.77; N129 3.23 -0.49 17.79; C130 3.21 0.72 18.62; H131 -0.11 -0.97 17.09; H132 1.02 -0.02 16.15; H133 0.53 0.52 17.76; H134 2.03 -2.09 17.20; H135 1.69 -1.44 18.81; H136 2.92 0.44 19.63; H137 2.51 1.47 18.25; H138 4.21 1.15 18.65"}, "notes_on_the_results": {"doubts": ["The step draws O100 and O94, which are to hold Hf102, from 4.8 to 3.9 Å apart. Its energies include any strain of that, and may be far lower at a closer pair."]}, "run_times": ["search for the lowest product with the learned potential PET-MAD and D3(BJ), 2 runs (138 to 151 atoms): 947 to 957 s each on 16 vCPUs (AMD EPYC).", "first guesses at the step's saddles with the learned potential PET-MAD and D3(BJ), 2 runs (138 to 151 atoms): 1,049 to 1,305 s each on 16 vCPUs (AMD EPYC).", "relaxations with a learned potential, and not DFT, 2 runs (125 to 138 atoms): 36 to 50 s each on one shared H100.", "checks of the proposed structures with the learned potential PET-MAD and D3(BJ), 3 runs (138 to 151 atoms): 172 to 299 s each on 8 vCPUs (AMD EPYC, Intel Xeon).", "r²SCAN+rVV10 relaxation in our DFT code, with the learned potential PET-MAD choosing the steps, 11 runs (102 to 138 atoms): 77 to 792 s each on 16 vCPUs (AMD EPYC, Intel Xeon).", "r²SCAN+rVV10 single point in our DFT code, with a search for lower electronic states, 18 runs (102 to 138 atoms): 96 to 1,293 s each on 16 vCPUs (AMD EPYC, AMD EPYC 9755, Intel Xeon).", "r²SCAN+rVV10 relaxation of a molecule in our DFT code, with the learned potential PET-MAD choosing the steps (49 atoms): 60 s on 16 vCPUs (AMD EPYC).", "r²SCAN+rVV10 single point of a molecule in our DFT code, with a search for lower electronic states (49 atoms): 68 s on 16 vCPUs (AMD EPYC).", "search for the step's paths with the learned potential PET-MAD and D3(BJ) (138 atoms): 6,676 s on 16 vCPUs (Intel Xeon).", "searches for saddles and their ends with a learned potential, and not DFT, 3 runs (138 atoms): 32 to 466 s each on one shared H100.", "turning groups about their bonds, with no energies: 3 s on 4 vCPUs (AMD EPYC).", "r²SCAN+rVV10 search for saddles and their ends in our DFT code, with the learned potential PET-MAD choosing the steps (138 atoms): 11,100 s on 16 vCPUs (Intel Xeon).", "r²SCAN+rVV10 relaxation of a molecule in our DFT code, with the learned potential PET-MAD choosing the steps, 2 runs (13 atoms): 39 to 44 s each on 8 vCPUs (Intel Xeon).", "r²SCAN+rVV10 single point of a molecule in our DFT code, with a search for lower electronic states, 2 runs (13 atoms): 47 to 49 s each on 8 vCPUs (Intel Xeon).", "rev-vdW-DF2 single point of a molecule in our DFT code, with a search for lower electronic states (13 atoms): 37 s on 8 vCPUs (Intel Xeon).", "RPBE single point of a molecule in our DFT code, with a search for lower electronic states (13 atoms): 17 s on 8 vCPUs (Intel Xeon).", "HSE06-D3(BJ) single point of a molecule in our DFT code, with a search for lower electronic states (13 atoms): 38 s on 8 vCPUs (Intel Xeon).", "ωB97M-V single point of a molecule in our DFT code, with a search for lower electronic states (13 atoms): 99 s on 8 vCPUs (Intel Xeon).", "rev-vdW-DF2 single point in our DFT code, with a search for lower electronic states (138 atoms): 130 s on 16 vCPUs (Intel Xeon).", "RPBE single point in our DFT code, with a search for lower electronic states (138 atoms): 143 s on 16 vCPUs (AMD EPYC).", "HSE06-D3(BJ) single point in our DFT code, with a search for lower electronic states (138 atoms): 31 s on one H100.", "ωB97M-V single point in our DFT code, with a search for lower electronic states (138 atoms): 48 s on one H100.", "rev-vdW-DF2 single points on 5 structures in our DFT code, with a search for lower electronic states (138 atoms): 315 s on 16 vCPUs (AMD EPYC).", "RPBE single points on 5 structures in our DFT code, with a search for lower electronic states (138 atoms): 718 s on 16 vCPUs (Intel Xeon).", "HSE06-D3(BJ) single points on 5 structures in our DFT code, with a search for lower electronic states (138 atoms): 108 s on one H100.", "ωB97M-V single points on 5 structures in our DFT code, with a search for lower electronic states (138 atoms): 232 s on one H100.", "r²SCAN+rVV10 force constants by finite differences in our DFT code, 6 runs (125 to 138 atoms): 1,580 to 2,373 s each on 16 vCPUs (AMD EPYC, Intel Xeon).", "r²SCAN+rVV10 force constants by finite differences in our DFT code (13 atoms): 186 s on 8 vCPUs (AMD EPYC)."]}